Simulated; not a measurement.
{"material": "amorphous Be₀.₅Hf₀.₅O₀.₉₁N₀.₃₉ on GaN", "family": "amorphous insulators on GaN and silicon carbide", "design": {"channel": "GaN", "host": "Be", "guest": "Hf", "share": 0.5, "nitrogen": 0.3}, "what": "one cell of amorphous Be₀.₅Hf₀.₅O₀.₉₁N₀.₃₉", "formula": "Be26Hf26N20O48", "method": "Quenched from the melt with the learned potential PET-MAD, which also gave the vibrations, and relaxed with its cell in r²SCAN (our DFT code). The gap with vibrations is from one snapshot, so its difference from the gap at rest is noisy. A gap is at Γ. It passes over one filled level for every 20 anions, and up to as many empty ones that are spread over fewer than ten atoms. The optical permittivity is from r²SCAN in VASP.", "check_against_measurements": {"summary": "Barriers for holes were compared with 18 photoemission values from three groups, mostly of simple oxides on GaN. A change of insulator within one group's values was 0.63 eV off, against 1.03 eV for predicting no change, but among the metal oxides alone it was hardly better than predicting no change. Barriers for electrons failed the same check (1.6 eV off, no better than no change), and oxynitrides, the interface's own dipole and the other properties are unchecked.", "properties": {"barrier for holes": {"bar": "missed, with an error in a change of 0.63 eV, where 0.5 was allowed and predicting no change gives 1.03", "least_change_taken_as_resolved": "0.65 eV"}}, "failed": {"barrier for electrons": "an error in a change of 1.63 eV, against a bar of 0.50 and 1.60 for predicting no change"}}, "known_limit": "Against 12 measured cases on GaN and SiC, ten of this method's conduction edges were within about 0.8 eV, as often high as low. MgO's was about 3 eV too low, and that of an oxide of Al and Ti 1.5 eV too high. So a change in the barrier for electrons between insulators was no better than predicting none.", "caveats": ["By our own rule, a cell is partly crystallised if its cations' strongest Bragg peak is over half a perfect crystal's. Glassy ones have 0.15 to 0.4 of it, and some lie between.", "The hybrid's gaps of these glasses can miss those of real films by about 2 eV either way. Silica's is 9.9 eV against a measured 8.9 (Afanas'ev and Stesmans, 2000), and MgO's barriers on GaN are 2.3 eV for holes and 0.1 for electrons, against a measured 1.2 and 2.8 (Supardan and colleagues, 2019)."], "quench_ps": 14.7, "partly_crystallised": false, "density_g_cm3": 7.596, "optical_permittivity_zz": 4.496, "gap_ev": {"r2scan": 3.338, "hse06": 4.208, "dielectric_dependent_pbe0": 4.732, "dielectric_dependent_pbe0_with_vibrations": 4.757}, "cations": {"Be": {"anions_around": 3.423, "median_bond_angstrom": 1.608}, "Hf": {"anions_around": 6.5, "median_bond_angstrom": 2.153}}, "largest_force_left_ev_angstrom": 0.042, "structure_from_learned_potential": {"lattice_angstrom": [[10.911, 0.0, 0.0], [0.0, 10.911, 0.0], [0.0, 0.0, 10.911]], "sites_fractional": [["O", 0.7342, 0.3194, 0.5683], ["O", 0.808, 0.8918, 0.8418], ["O", 0.7089, 0.1448, 0.2628], ["O", 0.9533, 0.2277, 0.6898], ["Be", 0.5055, 0.8295, 0.7226], ["O", 0.4575, 0.2487, 0.4885], ["Be", 0.8771, 0.3516, 0.6458], ["O", 0.0975, 0.9485, 0.4239], ["Be", 0.6025, 0.4706, 0.2265], ["N", 0.4808, 0.8258, 0.3951], ["O", 0.516, 0.5603, 0.3072], ["O", 0.0096, 0.7101, 0.9134], ["Hf", 0.9342, 0.5887, 0.7906], ["N", 0.7573, 0.153, 0.8483], ["Be", 0.7327, 0.7001, 0.1591], ["O", 0.004, 0.5943, 0.1345], ["Be", 0.5285, 0.5575, 0.448], ["Be", 0.1601, 0.6975, 0.9129], ["Be", 0.4184, 0.4874, 0.6386], ["Be", 0.258, 0.6205, 0.0654], ["Hf", 0.3035, 0.8364, 0.4745], ["Hf", 0.6716, 0.6242, 0.6942], ["Hf", 0.766, 0.4804, 0.9866], ["Be", 0.2596, 0.445, 0.8802], ["O", 0.0796, 0.0239, 0.6802], ["Be", 0.2451, 0.8901, 0.0933], ["Hf", 0.6479, 0.2128, 0.438], ["O", 0.5487, 0.4615, 0.6894], ["Be", 0.8912, 0.7759, 0.3567], ["O", 0.2684, 0.3255, 0.3203], ["O", 0.66, 0.773, 0.2586], ["Be", 0.0302, 0.3328, 0.8964], ["N", 0.9209, 0.4074, 0.2953], ["N", 0.3006, 0.1227, 0.7362], ["Hf", 0.1427, 0.2197, 0.6744], ["O", 0.3519, 0.5825, 0.1558], ["Hf", 0.672, 0.0176, 0.7537], ["Be", 0.8294, 0.2089, 0.9634], ["N", 0.289, 0.9912, 0.9669], ["N", 0.242, 0.7558, 0.7992], ["O", 0.162, 0.7421, 0.5573], ["O", 0.8616, 0.1807, 0.4193], ["Hf", 0.0131, 0.7703, 0.1005], ["Hf", 0.9358, 0.0336, 0.4963], ["N", 0.8281, 0.9899, 0.6397], ["O", 0.6147, 0.4006, 0.9203], ["O", 0.103, 0.1694, 0.4863], ["N", 0.6445, 0.8173, 0.6508], ["O", 0.1325, 0.4236, 0.1526], ["O", 0.4953, 0.6903, 0.7934], ["N", 0.9449, 0.4416, 0.5409], ["Be", 0.5779, 0.7015, 0.9198], ["Hf", 0.7963, 0.4728, 0.4271], ["O", 0.864, 0.6466, 0.4074], ["O", 0.5294, 0.9261, 0.8335], ["O", 0.7735, 0.2882, 0.072], ["O", 0.9602, 0.4499, 0.9526], ["O", 0.4678, 0.186, 0.2689], ["N", 0.8036, 0.4444, 0.7643], ["Hf", 0.4632, 0.0013, 0.3131], ["Hf", 0.4677, 0.7269, 0.2233], ["Be", 0.174, 0.6945, 0.6874], ["Hf", 0.4701, 0.9553, 0.0055], ["N", 0.3194, 0.0294, 0.4322], ["Hf", 0.3004, 0.5228, 0.3303], ["Hf", 0.875, 0.2379, 0.2356], ["Be", 0.8067, 0.8354, 0.6944], ["O", 0.4008, 0.5243, 0.501], ["O", 0.1888, 0.3697, 0.5782], ["N", 0.8238, 0.8045, 0.0886], ["O", 0.9744, 0.2065, 0.9415], ["N", 0.5871, 0.0314, 0.4632], ["N", 0.7256, 0.652, 0.8962], ["O", 0.6526, 0.5849, 0.5079], ["Hf", 0.02, 0.6198, 0.5095], ["O", 0.6645, 0.3716, 0.3303], ["Be", 0.1782, 0.0641, 0.4321], ["Be", 0.3544, 0.6566, 0.7861], ["Be", 0.0354, 0.4999, 0.2392], ["Hf", 0.2143, 0.9466, 0.8011], ["O", 0.207, 0.7523, 0.0471], ["N", 0.8614, 0.6953, 0.6639], ["O", 0.0152, 0.7698, 0.2949], ["Be", 0.7966, 0.7858, 0.9397], ["Hf", 0.3268, 0.1954, 0.9225], ["N", 0.1185, 0.9328, 0.1647], ["Be", 0.0718, 0.4993, 0.044], ["O", 0.5727, 0.1588, 0.682], ["Be", 0.4934, 0.4021, 0.9956], ["O", 0.3732, 0.3778, 0.9335], ["O", 0.0931, 0.5733, 0.6924], ["O", 0.3752, 0.8951, 0.1731], ["Be", 0.1808, 0.2949, 0.186], ["Hf", 0.4233, 0.0892, 0.5906], ["O", 0.8905, 0.068, 0.1254], ["Be", 0.3842, 0.2547, 0.3641], ["O", 0.3903, 0.8925, 0.6375], ["N", 0.1581, 0.3451, 0.8191], ["Hf", 0.5888, 0.2131, 0.1282], ["O", 0.2194, 0.209, 0.0723], ["O", 0.5207, 0.7601, 0.0351], ["Hf", 0.0688, 0.3499, 0.4204], ["O", 0.0598, 0.2058, 0.2353], ["Hf", 0.657, 0.3248, 0.7511], ["O", 0.5896, 0.9945, 0.1517], ["Hf", 0.7656, 0.9483, 0.2011], ["O", 0.2975, 0.7112, 0.3374], ["Be", 0.0856, 0.8891, 0.2976], ["N", 0.8285, 0.9103, 0.3799], ["Hf", 0.0778, 0.0841, 0.073], ["Be", 0.1859, 0.4543, 0.6968], ["O", 0.5291, 0.3867, 0.1314], ["O", 0.7071, 0.5569, 0.147], ["O", 0.3171, 0.5224, 0.7381], ["Hf", 0.6542, 0.855, 0.4645], ["O", 0.1931, 0.5524, 0.9574], ["N", 0.1207, 0.5296, 0.3787], ["N", 0.4949, 0.1478, 0.9839], ["O", 0.0547, 0.9772, 0.9101], ["Hf", 0.9293, 0.0615, 0.7961]]}, "structure_after_r2scan": {"lattice_angstrom": [[10.948, 0.077, -0.006], [0.077, 10.8, -0.012], [-0.006, -0.012, 10.952]], "sites_fractional": [["O", 0.7336, 0.3191, 0.5669], ["O", 0.8095, 0.8923, 0.8416], ["O", 0.7119, 0.1431, 0.2619], ["O", 0.952, 0.2276, 0.6897], ["Be", 0.5057, 0.8294, 0.7235], ["O", 0.4569, 0.2509, 0.491], ["Be", 0.8754, 0.3517, 0.6431], ["O", 0.1053, 0.9423, 0.4256], ["Be", 0.6023, 0.4694, 0.2251], ["N", 0.4795, 0.8218, 0.396], ["O", 0.5158, 0.559, 0.3065], ["O", 0.0096, 0.7111, 0.9129], ["Hf", 0.9348, 0.5889, 0.7915], ["N", 0.7567, 0.153, 0.8488], ["Be", 0.7305, 0.7026, 0.1576], ["O", 0.0022, 0.5975, 0.1336], ["Be", 0.5263, 0.5653, 0.4464], ["Be", 0.159, 0.6976, 0.9132], ["Be", 0.418, 0.4877, 0.6346], ["Be", 0.2554, 0.6195, 0.0659], ["Hf", 0.3011, 0.8367, 0.4753], ["Hf", 0.6706, 0.6225, 0.695], ["Hf", 0.7641, 0.4813, 0.9857], ["Be", 0.2551, 0.4429, 0.8849], ["O", 0.0796, 0.0212, 0.6821], ["Be", 0.2468, 0.8901, 0.0937], ["Hf", 0.6472, 0.2123, 0.4367], ["O", 0.5486, 0.4622, 0.6848], ["Be", 0.8917, 0.7756, 0.3532], ["O", 0.2699, 0.3249, 0.3204], ["O", 0.6599, 0.7754, 0.2588], ["Be", 0.0283, 0.3317, 0.8968], ["N", 0.9202, 0.4097, 0.2941], ["N", 0.2998, 0.1227, 0.7363], ["Hf", 0.1396, 0.2184, 0.6745], ["O", 0.3498, 0.5824, 0.1559], ["Hf", 0.6717, 0.0157, 0.7541], ["Be", 0.8297, 0.2079, 0.964], ["N", 0.2885, 0.9915, 0.9666], ["N", 0.2428, 0.7522, 0.8007], ["O", 0.1658, 0.7372, 0.5597], ["O", 0.8621, 0.1803, 0.4191], ["Hf", 0.0124, 0.7746, 0.0986], ["Hf", 0.9371, 0.0323, 0.4984], ["N", 0.8301, 0.9891, 0.64], ["O", 0.613, 0.4051, 0.9171], ["O", 0.1012, 0.1665, 0.4866], ["N", 0.6446, 0.8185, 0.6532], ["O", 0.1323, 0.4258, 0.1544], ["O", 0.4964, 0.6888, 0.7933], ["N", 0.9436, 0.4414, 0.5389], ["Be", 0.5796, 0.7022, 0.9188], ["Hf", 0.796, 0.4753, 0.4246], ["O", 0.8637, 0.6488, 0.4087], ["O", 0.5302, 0.9248, 0.8355], ["O", 0.7724, 0.2882, 0.0714], ["O", 0.9586, 0.4503, 0.9539], ["O", 0.4746, 0.1879, 0.2743], ["N", 0.8023, 0.4447, 0.7625], ["Hf", 0.4648, 0.9998, 0.3145], ["Hf", 0.4666, 0.725, 0.2217], ["Be", 0.1786, 0.6874, 0.6884], ["Hf", 0.4699, 0.9554, 0.0063], ["N", 0.3217, 0.0325, 0.4323], ["Hf", 0.2976, 0.5244, 0.3303], ["Hf", 0.875, 0.2379, 0.2359], ["Be", 0.8075, 0.8347, 0.6928], ["O", 0.3997, 0.5314, 0.4995], ["O", 0.1881, 0.3674, 0.5793], ["N", 0.8222, 0.8055, 0.0885], ["O", 0.9731, 0.2059, 0.9422], ["N", 0.5904, 0.0289, 0.46], ["N", 0.7267, 0.6546, 0.8953], ["O", 0.6498, 0.5962, 0.5055], ["Hf", 0.019, 0.6208, 0.5123], ["O", 0.6664, 0.3714, 0.3278], ["Be", 0.1793, 0.0631, 0.4312], ["Be", 0.3568, 0.6541, 0.7867], ["Be", 0.0341, 0.5033, 0.2399], ["Hf", 0.2166, 0.944, 0.8001], ["O", 0.2065, 0.7531, 0.046], ["N", 0.8629, 0.6943, 0.662], ["O", 0.0142, 0.7708, 0.2922], ["Be", 0.7964, 0.7878, 0.9401], ["Hf", 0.3249, 0.1966, 0.9221], ["N", 0.1213, 0.9337, 0.1669], ["Be", 0.0693, 0.5001, 0.0455], ["O", 0.5724, 0.1578, 0.6815], ["Be", 0.4936, 0.4025, 0.9939], ["O", 0.3724, 0.3802, 0.934], ["O", 0.0922, 0.5704, 0.6937], ["O", 0.3767, 0.8958, 0.1718], ["Be", 0.1811, 0.2956, 0.1866], ["Hf", 0.4225, 0.0917, 0.5925], ["O", 0.8937, 0.0669, 0.1281], ["Be", 0.3852, 0.2539, 0.3664], ["O", 0.3886, 0.8918, 0.6394], ["N", 0.1572, 0.3439, 0.8208], ["Hf", 0.59, 0.2113, 0.128], ["O", 0.2196, 0.2104, 0.0733], ["O", 0.5237, 0.7571, 0.0359], ["Hf", 0.0681, 0.3488, 0.4178], ["O", 0.0611, 0.2088, 0.237], ["Hf", 0.6585, 0.324, 0.7497], ["O", 0.5895, 0.9968, 0.1511], ["Hf", 0.7656, 0.9506, 0.2044], ["O", 0.2926, 0.7147, 0.3351], ["Be", 0.0894, 0.886, 0.2982], ["N", 0.8298, 0.9103, 0.3816], ["Hf", 0.0806, 0.0843, 0.0732], ["Be", 0.1871, 0.4521, 0.6974], ["O", 0.5296, 0.3867, 0.1292], ["O", 0.7057, 0.5579, 0.1457], ["O", 0.3169, 0.5224, 0.7335], ["Hf", 0.6549, 0.8463, 0.4644], ["O", 0.1896, 0.5515, 0.9588], ["N", 0.119, 0.53, 0.3795], ["N", 0.493, 0.1484, 0.9845], ["O", 0.056, 0.9754, 0.9118], ["Hf", 0.9291, 0.0574, 0.7971]]}, "run_times": ["r²SCAN and HSE06 on the channel's crystal in our DFT code (4 atoms): 11 s on 16 vCPUs (Intel Xeon).", "melt, quench and vibrations of the glass with PET-MAD, 6 runs (120 atoms): 2,384 to 2,789 s each on 4 vCPUs (AMD EPYC).", "r²SCAN relaxation of the glass in our DFT code, 6 runs (120 atoms): 161 to 2,088 s each on 16 vCPUs (AMD EPYC, Intel Xeon).", "levels of the glass in our DFT code, once with HSE06 and twice with dielectric-dependent PBE0, 6 runs (120 atoms): 482 to 999 s each on 16 vCPUs (AMD EPYC, Intel Xeon).", "melt and quench of the insulator on the channel with PET-MAD, 10 runs (305 atoms): 638 to 2,749 s each on 16 vCPUs (AMD EPYC, Intel Xeon).", "r²SCAN relaxation of the stack in our DFT code, 10 runs (395 atoms): 361 to 945 s each on 16 vCPUs (AMD EPYC, Intel Xeon)."]}